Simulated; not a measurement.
{"formula": "YRu2", "space_group": "P6_3/mmc", "property": "magnetic moments under pressure", "method": {"name": "r²SCAN, from cells of slightly less and more volume with the shape and atoms relaxed, at 0 K", "program": "dft", "known_error": "In our tests of r²SCAN on three strongly magnetic metals, the net moment's fall with pressure was within 12% of the measured one in two of them, but three times too small in YFe₂, and in 29 crystals whose d ln m/d ln V was 1 or more, another meta-GGA found no magnetic order in half, and typically differed by a factor of two in the rest."}, "caution": "The crystal's structure or ground state is in some doubt; see the notes after the results.", "structure": {"cell": {"a": 5.223, "c": 8.951}, "sites": [["Y", "4f", "1/3", "2/3", 0.0677], ["Ru", "2a", 0, 0, 0], ["Ru", "6h", 0.8296, 0.6592, 0.25]], "relaxed_in": "r²SCAN", "starting_structure": "a calculated one from the Materials Project"}, "values": {"log_moment_slope_with_log_volume": null, "hydrostatic_bulk_modulus_GPa": 176}, "ground_state": {"method": "r²SCAN", "program": "dft", "energy_above_hull_meV_per_atom": 0, "magnetic_order": "ferromagnetic", "kind_of_order_is_decided_in_this_method": false}, "notes_on_the_results": {"notes": ["With 2% less and more volume (steps of 0.02 in ln V), and the shape and atoms relaxed, in the same magnetic order, the pressure changes by +3.69 and −3.37 GPa, which is a bulk modulus of 176 GPa. Each 1% of volume changes a by 0.29% and c by 0.42%.", "The moments are lost when squeezed, so no slope is given. From the squeezed cell to the stretched one, the integral of the spin density's size is 0.021, 0.079 and 0.113 μB per atom.", "The remaining notes are on the crystal's structure and ground state.", "Learned potentials relaxed some other structures of this formula and put them higher, and DFT didn't calculate them, so one may still be lower.", "The magnetic order is undecided, since the lowest states are too close to rank with confidence. DFT often gives a metal weak moments that the real one lacks, so this one's may not be real."]}, "run_times": {"this_property": ["r²SCAN relaxation in a fixed cell, 9 runs (12 atoms, 600 k-points, spin-polarised): from 16 s (1 step) to 44 s (3 steps) on 16 vCPUs (AMD EPYC), summing to 5.2 min."]}}